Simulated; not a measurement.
{"formula": "HfS2", "space_group": "P-3m1", "property": "lattice thermal conductivity", "of": {"temperature_K": 300}, "method": {"name": "the phonons' Boltzmann equation with three-phonon, four-phonon and isotope scattering, and wave-like tunnelling between branches, on forces from r²SCAN+rVV10", "program": "The DFT code, phono3py 4.13 and FourPhonon 1.3, with our own scripts for the force constants", "known_error": "In our test of r²SCAN+rVV10 near 300 K on 14 crystals of layers or chains, and none of molecules, it was typically a factor of 1.4 from the measured value, and mostly too high."}, "notes": ["The conductivity is a mean over directions, for the perfect lattice as it is at 0 K, whether or not that survives to this temperature.", "The force constants were fitted to the forces in 96 randomly displaced supercells, with Born charges found by perturbation theory with r²SCAN.", "Across weak bonds the value is the least sure: in three layered crystals, other random supercells moved it by 11 to 24%, and the ratio of the best direction to the worst by up to 37%.", "The strongest bonds set the cubic forces' share, which says little of a loosely held atom.", "The carriers' medians are weighted by the heat that each mode carries, and that of the free path needn't be the product of the other two. These medians follow whichever modes still carry the heat, so more scattering can raise them.", "The carriers' speed along a direction is only its part that way, and the figures that name no direction are of the mean.", "Branches are counted from the lowest at each wavevector.", "The phonons' mesh has 5,733 wavevectors, and a listed mode's share of the heat is that of all its equivalent wavevectors together. The modes nearest Γ also stand for the longer waves that the mesh misses, so their shares, and those of the lowest frequencies, depend on the mesh.", "Tunnelling between branches is in the conductivity, and is left out of the shares of the heat and of the medians. Tunnelling isn't calculated again for any figure in grains, with one isotope or without four-phonon scattering.", "The grains' walls are taken to scatter every phonon.", "Wavevectors q are in the reciprocal axes of the conventional cell.", "The values leave out spin–orbit coupling.", "The remaining notes are on the crystal's structure and ground state.", "A crystal with this formula and space group has been made, but this one began from another, predicted structure, and needn't have the same arrangement of atoms.", "The gap in r²SCAN+rVV10 is typically 20 to 30% too narrow, by our tests."], "caution": "The crystal's structure or ground state is in some doubt; see the notes after the results.", "structure": {"cell": {"a": 3.63, "c": 5.88}, "sites": [["Hf", "1a", 0, 0, 0], ["S", "2d", "1/3", "2/3", 0.2446]], "relaxed_in": "r²SCAN+rVV10", "starting_structure": "a guess, made by putting other elements into another crystal's structure, and relaxing or resizing it with learned potentials"}, "values": {"conductivity_W_per_m_K": 14, "conductivity_by_axis_W_per_m_K": {"a": 19, "b": 19, "c": 2.9}, "isotopically_pure_conductivity_W_per_m_K": 14, "conductivity_in_100_nm_grains_W_per_m_K": 6.6, "lattice_thermal_diffusivity_mm2_per_s": 8.2, "isochoric_heat_capacity_MJ_per_m3_K": 1.67, "heat_carriers": {"median_free_path_nm": 90, "median_speed_km_per_s": 3.1, "median_lifetime_ps": 27, "percent_of_heat_capacity_that_carries_half_the_heat": 1.7}, "heat_carriers_along_the_best_direction": {"median_speed_km_per_s": 2.6, "median_lifetime_ps": 24, "percent_of_heat_capacity_that_carries_half_the_heat": 0.97}, "heat_carriers_along_the_worst_direction": {"median_speed_km_per_s": 1.4, "median_lifetime_ps": 82, "percent_of_heat_capacity_that_carries_half_the_heat": 0.23}, "frequency_below_which_heat_is_carried_cm-1": {"50%": 45, "90%": 119}, "percent_of_heat_by_frequency_cm-1": {"0 to 20": 10, "20 to 40": 35, "40 to 60": 13, "60 to 80": 8, "80 to 100": 14, "100 to 120": 10, "120 to 140": 5, "over 140": 5}, "percent_of_heat_by_branch": {"1": 17, "2": 27, "3": 53, "4": 1, "5": 1, "6": 0, "7 to 9": 1}, "modes_that_carry_the_most_heat": [{"branch": 3, "at": "q = (1/21, 0, 0)", "equivalent_wavevectors": 6, "frequency_cm-1": 25, "speed_km_per_s": 4.9, "lifetime_ps": 220, "percent_of_heat": 5.1}, {"branch": 3, "at": "q = (1/21, 0, 1/13)", "equivalent_wavevectors": 6, "frequency_cm-1": 25, "speed_km_per_s": 4.8, "lifetime_ps": 250, "percent_of_heat": 4.5}, {"branch": 3, "at": "q = (0, 1/21, 1/13)", "equivalent_wavevectors": 6, "frequency_cm-1": 26, "speed_km_per_s": 4.8, "lifetime_ps": 160, "percent_of_heat": 3.0}, {"branch": 2, "at": "q = (1/21, 0, 0)", "equivalent_wavevectors": 6, "frequency_cm-1": 16, "speed_km_per_s": 3.1, "lifetime_ps": 290, "percent_of_heat": 2.6}, {"branch": 2, "at": "q = (0, 1/21, 1/13)", "equivalent_wavevectors": 6, "frequency_cm-1": 16, "speed_km_per_s": 2.9, "lifetime_ps": 330, "percent_of_heat": 2.2}, {"branch": 3, "at": "q = (1/21, 0, 2/13)", "equivalent_wavevectors": 6, "frequency_cm-1": 27, "speed_km_per_s": 4.1, "lifetime_ps": 180, "percent_of_heat": 2.0}, {"branch": 3, "at": "q = (0, 1/21, 2/13)", "equivalent_wavevectors": 6, "frequency_cm-1": 29, "speed_km_per_s": 4.3, "lifetime_ps": 110, "percent_of_heat": 1.3}, {"branch": 2, "at": "q = (1/21, 0, 1/13)", "equivalent_wavevectors": 6, "frequency_cm-1": 18, "speed_km_per_s": 2.9, "lifetime_ps": 180, "percent_of_heat": 1.2}], "heat_capacity_weighted_anharmonic_linewidth_percent_of_frequency": 2.8, "cubic_forces_at_classical_thermal_displacements_percent_of_harmonic": 17, "four_phonon_percent_of_heat_carrying_phonons_scattering": 6, "tunnelling_percent_of_conductivity": 1}, "ground_state": {"method": "r²SCAN+rVV10", "program": "dft", "energy_above_hull_meV_per_atom": 0, "magnetic_order": "none"}, "notes_on_the_results": {"notes": ["The conductivity would be 7% higher without four-phonon scattering, and 7% lower in the relaxation-time approximation.", "Our own correction for the longest sound waves, which phono3py's mesh samples poorly, gives 8% of the conductivity.", "A separate calculation of its harmonic spectrum, by frozen waves, found no imaginary mode at its own wavevectors.", "The remaining notes are on the crystal's structure and ground state.", "The crystal's relaxation began in space group P-3m1 with 9 atoms in the primitive cell, and ended within 0.03 Å of a smaller cell in that group.", "Only estimates put some other structures of this formula higher, so one may still be lower. They rest on stored DFT results in the DFT code's r²SCAN, shifted by a fit to the scale of the DFT code's r²SCAN+rVV10. Only the shift depends on structures that a learned potential relaxed."]}, "run_times": {"this_property": ["Drawing of randomly displaced supercells: 1 s on 4 vCPUs (Intel Xeon).", "r²SCAN+rVV10 single point, 46 runs: from 8 s (30 atoms, 10 k-points) to 21 s (30 atoms, 3×3×3 k-mesh) on 16 vCPUs (AMD EPYC), summing to 8.4 min.", "r²SCAN+rVV10 single point, 54 runs: from 12 s (21 atoms, 12 k-points) to 38 s (30 atoms, 2×2×2 k-mesh) on 4 vCPUs, summing to 16 min.", "r²SCAN DFPT permittivity and Born charges with their ground state (3 atoms, 288 k-points, 288-point k-mesh for the density and further k-points of its own for the field's response): 17 s on 4 vCPUs (AMD EPYC).", "phono3py and FourPhonon, phonon Boltzmann transport with three-phonon scattering and randomly sampled four-phonon processes, after a fit of force constants to given forces (3 atoms, 5,733 three-phonon q-points): 7.0 min on 16 vCPUs (AMD EPYC).", "Together these used 5.2 vCPU-hours."]}}